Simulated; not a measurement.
{"formula": "CdZn4Se4S", "space_group": "Imm2", "property": "surface energy and band edges", "of": {"face": "(0 1 0)", "terminations": ["Se, with Zn at 0.09 Å and Zn at 1.98 Å beneath it as cut", "Se, with Zn at 0.11 Å and CdS at 2.11 Å beneath it as cut"]}, "method": {"name": "r²SCAN on a slab, with HSE06 for the band edges that are marked so", "program": "dft", "known_error": "In our tests on ten faces, ionisation energies were on average 0.4 eV off in HSE06 and 0.8 in r²SCAN, and up to 1.1 and 1.7 too low (MgO), and seven faces' affinities 0.3 and 0.4 eV off on average, and up to 0.9 and 1.2; the surface energy is untested."}, "notes": ["The cut breaks 8.7 Zn–Se (2.45 to 2.47 Å) bonds per nm², for the two new faces together.", "The slab's two sides differ, so its energy and stress are their means, and any pair of numbers is in the order of the terminations.", "The slab is bare and stoichiometric. A learned potential (PET-OMat) chose its cut and starting positions, from which r²SCAN relaxed it, with its middle held. A reconstruction may have been missed.", "The remaining notes are on the crystal's structure and ground state.", "The gap in r²SCAN is typically 20 to 30% too narrow, by our tests."], "values": {"mean_surface_energy_J_per_m2": 0.4, "ionisation_energy_eV": [6.04, 6.03], "electron_affinity_eV": [4.28, 4.28], "ionisation_energy_hse06_eV": [6.4, 6.39], "electron_affinity_hse06_eV": [4.1, 4.08], "mean_tensile_surface_stress_averaged_over_directions_N_per_m": 0.5, "outer_atoms_move_out_from_slab_middle_A": [{"Se": 0.13}, {"Se": 0.18}]}, "structure": {"cell": {"a": 4.03, "b": 20.11, "c": 5.722}, "sites": [["Cd", "2a", 0, 0, 0], ["Zn", "4d", 0, 0.203, 0.0213], ["Zn", "4d", 0, 0.4007, 0.0198], ["Se", "4d", 0, 0.105, 0.2758], ["Se", "4d", 0, 0.3016, 0.2743], ["S", "2b", 0, 0.5, 0.2309]], "relaxed_in": "r²SCAN", "starting_structure": "a calculated one from the Materials Project", "slab": {"atoms": 30, "thickness_A": 30.2, "surface_cell": {"a": 4.03, "b": 5.72, "gamma": 90.0}}}, "ground_state": {"method": "r²SCAN", "program": "dft", "energy_above_hull_meV_per_atom": 13, "magnetic_order": "none"}, "notes_on_the_results": {"notes": ["Another cut of this face gives 0.43 J/m²."]}, "run_times": {"this_property": ["The learned potential PET-OMat, first guess at the structure, which DFT may not use (10 atoms): 9 s on 4 vCPUs (AMD EPYC).", "The learned potential PET-OMat, screening and relaxations of candidate slabs, 3 runs (at most 128 atoms): from 34 s (1 face) to 2.8 min (14 faces) on 16 vCPUs, summing to 4.0 min.", "r²SCAN single point, 8 runs (cell with vacuum): from 24 s (30 atoms, 20 k-points) to 1.9 min (90 atoms, 6 k-points) on 16 vCPUs (AMD EPYC), summing to 7.8 min.", "r²SCAN single point, 9 runs: from 11 s (10 atoms, 48 k-points) to 1.9 min (60 atoms, 3 k-points, cell with vacuum) on 4 vCPUs, summing to 7.1 min.", "r²SCAN relaxation in a fixed cell, 2 runs (20 atoms, 12 k-points, cell with vacuum, 4 steps): 34 to 37 s each on 4 vCPUs.", "r²SCAN relaxation in a fixed cell, 6 runs (cell with vacuum): from 28 s (30 atoms, 12 k-points, 5 steps) to 1.8 min (90 atoms, 4 k-points, 4 steps) on 16 vCPUs (AMD EPYC), summing to 6.2 min.", "r²SCAN single point with band energies, 4 runs (cell with vacuum): from 65 s (30 atoms, 20 k-points, bands at 33 k-points) to 5.4 min (90 atoms, 6 k-points, bands at 14 k-points) on 16 vCPUs (AMD EPYC), summing to 12 min.", "r²SCAN single point with band energies, 2 runs (10 atoms, bands at 1 k-point): 9 s (48 k-points) and 10 s (25 k-points) on 4 vCPUs (AMD EPYC).", "HSE06 single point (10 atoms, 48 k-points): 15 s on 16 vCPUs (AMD EPYC).", "HSE06 single point, 4 runs (cell with vacuum): from 2.2 min (20 atoms, 9 k-points) to 63 min (60 atoms, 3 k-points) on 16 vCPUs (AMD EPYC), summing to 1.7 h.", "Together these used 36 vCPU-hours.", "These runs were for 4 cuts of its faces together."]}}